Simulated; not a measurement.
{"series": "Loss of OiPr from As(OiPr)Z2 as a radical, in the gas", "what_changes": "the ligand Z, which stays", "about": "These values are gathered from the members' own records, and the series may have further members that aren't given here. A pair of members is compared in the methods that have both. The methods disagree on it if two put it in opposite orders, each by more than any stated margin, and it's otherwise too close to tell if one is within that margin. Signs are counted likewise. A percentage is null where the mean size is within the margin. Agreement between methods doesn't show that they're right.", "quantities": [{"quantity": "the reaction's enthalpy at 298 K, in kJ/mol", "methods_and_checks": ["Single points, in Gaussian bases, on PBE0-D3(BJ) structures, with shared vibrational and spin–orbit terms. CCSD(T) is in a triple-zeta basis, with MP2's correction to quadruple zeta. A member may never have been made. The check that follows covers only the members that are marked as within it. On 36 measured main-group bond enthalpies (nearly all to H, halogens or alkyls, and none of them to Ga or In), ωB97M-V is off by a mean of 10 kJ/mol (3.1%), and passes the marks that were set beforehand."], "members": [{"member": "AsH2(OiPr) (Z = H)", "ωB97M-V": 276.5, "PBE0-D3(BJ)": 267.1, "r²SCAN-D4": 258.9, "ωB97M(2)": 288.6, "CCSD(T)": 283.6}, {"member": "AsMe2(OiPr) (Z = Me)", "ωB97M-V": 303.1, "PBE0-D3(BJ)": 290.1, "r²SCAN-D4": 285.1, "ωB97M(2)": 315.9, "CCSD(T)": 311.6}, {"member": "AsCl2(OiPr) (Z = Cl)", "ωB97M-V": 314.5, "PBE0-D3(BJ)": 301.9, "r²SCAN-D4": 298.8, "ωB97M(2)": 327.9, "CCSD(T)": 322.8}, {"member": "As(OiPr)3 (Z = OiPr, isopropoxo)", "ωB97M-V": 329.6, "PBE0-D3(BJ)": 314.7, "r²SCAN-D4": 311.3, "ωB97M(2)": 340.5, "CCSD(T)": 338.7}], "agreement": {"margin": 4.0, "all methods": {"on_each_member's_sign": {"agree": 4, "disagree": 0}, "on_each_pair's_order": {"agree": 6, "disagree": 0}}, "PBE0-D3(BJ) against ωB97M-V": {"on_each_member's_sign": {"agree": 4, "disagree": 0}, "on_each_pair's_order": {"agree": 6, "disagree": 0}, "mean_difference": -12.5, "mean_absolute_difference_as_percent_of_the_mean_size": 4.1, "mean_absolute_difference_in_changes_between_members_as_percent_of_their_mean_size": 9.9}, "r²SCAN-D4 against ωB97M-V": {"on_each_member's_sign": {"agree": 4, "disagree": 0}, "on_each_pair's_order": {"agree": 6, "disagree": 0}, "mean_difference": -17.4, "mean_absolute_difference_as_percent_of_the_mean_size": 5.7, "mean_absolute_difference_in_changes_between_members_as_percent_of_their_mean_size": 4.8}, "ωB97M(2) against ωB97M-V": {"on_each_member's_sign": {"agree": 4, "disagree": 0}, "on_each_pair's_order": {"agree": 6, "disagree": 0}, "mean_difference": 12.3, "mean_absolute_difference_as_percent_of_the_mean_size": 4.0, "mean_absolute_difference_in_changes_between_members_as_percent_of_their_mean_size": 4.8}, "CCSD(T) against ωB97M-V": {"on_each_member's_sign": {"agree": 4, "disagree": 0}, "on_each_pair's_order": {"agree": 6, "disagree": 0}, "mean_difference": 8.25, "mean_absolute_difference_as_percent_of_the_mean_size": 2.7, "mean_absolute_difference_in_changes_between_members_as_percent_of_their_mean_size": 3.6}}}, {"quantity": "the length of the bond that breaks, in Å", "methods_and_checks": ["Relaxed in PBE0-D3(BJ), in the DFT code. On 33 measured gas-phase bond lengths, PBE0-D3(BJ) is off by a mean of 0.009 Å (0.5%), and passes the marks that were set beforehand."], "members": [{"member": "AsH2(OiPr) (Z = H)", "PBE0-D3(BJ)": 1.781}, {"member": "AsMe2(OiPr) (Z = Me)", "PBE0-D3(BJ)": 1.805}, {"member": "AsCl2(OiPr) (Z = Cl)", "PBE0-D3(BJ)": 1.736}, {"member": "As(OiPr)3 (Z = OiPr, isopropoxo)", "PBE0-D3(BJ)": 1.791}]}]}